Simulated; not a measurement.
{"material": "amorphous Dy₀.₇Al₀.₃O₁.₅ on 4H-SiC", "family": "amorphous insulators on GaN and silicon carbide", "design": {"channel": "4H-SiC", "host": "Dy", "guest": "Al", "share": 0.3, "nitrogen": 0}, "what": "one periodic stack of amorphous Dy₀.₇Al₀.₃O₁.₅ and 4H-SiC(0001), with two interfaces", "formula": "Al12Dy28C120H24O72Si120", "method": "Quenched from the melt with the learned potential PET-MAD, and partly relaxed in r²SCAN (our DFT code) with the channel's inner planes held. The barriers use this stack's line-up, HSE06 edges for the channel, and dielectric-dependent PBE0 edges for the vibrating glass. The channel is two mirrored halves, whose backs are capped with hydrogen and face each other across a gap.", "check_against_measurements": {"summary": "Barriers for holes were compared with 18 photoemission values from three groups, mostly of simple oxides on GaN. A change of insulator within one group's values was 0.63 eV off, against 1.03 eV for predicting no change, but among the metal oxides alone it was hardly better than predicting no change. Barriers for electrons failed the same check (1.6 eV off, no better than no change), and oxynitrides, the interface's own dipole and the other properties are unchecked.", "properties": {"barrier for holes": {"bar": "missed, with an error in a change of 0.63 eV, where 0.5 was allowed and predicting no change gives 1.03", "least_change_taken_as_resolved": "0.65 eV"}}, "failed": {"barrier for electrons": "an error in a change of 1.63 eV, against a bar of 0.50 and 1.60 for predicting no change"}}, "known_limit": "Against 12 measured cases on GaN and SiC, ten of this method's conduction edges were within about 0.8 eV, as often high as low. MgO's was about 3 eV too low, and that of an oxide of Al and Ti 1.5 eV too high. So a change in the barrier for electrons between insulators was no better than predicting none. Where our DFT code holds a lanthanide's 4f shell in the core, it uses pslibrary's PAW files with an added f projector. That projector was set by agreement with VASP, so a repeat in VASP isn't wholly independent.", "caveats": ["The learned potential treated Dy as Y. DFT has Dy with its 4f shell in the core, so the edges leave out any 4f levels.", "By our own rule, a cell is partly crystallised if its cations' strongest Bragg peak is over half a perfect crystal's. Glassy ones have 0.15 to 0.4 of it, and some lie between.", "The hybrid's gaps of these glasses can miss those of real films by about 2 eV either way. Silica's is 9.9 eV against a measured 8.9 (Afanas'ev and Stesmans, 2000), and MgO's barriers on GaN are 2.3 eV for holes and 0.1 for electrons, against a measured 1.2 and 2.8 (Supardan and colleagues, 2019)."], "quench_ps": 13.8, "partly_crystallised": false, "strongest_bragg_peak_of_the_cations": 0.405, "barriers_ev": {"electrons": 0.621, "holes": 2.269}, "r2scan_gap_at_one_k_point_ev": 3.099, "largest_force_left_ev_angstrom": 0.472, "structure_from_learned_potential": {"lattice_angstrom": [[9.228, 5.328, 0.0], [-9.228, 5.328, 0.0], [0.0, 0.0, 45.014]], "sites_fractional": [["Si", 0.9984, 0.5042, 0.6099], ["Si", 0.1663, 0.8371, 0.6091], ["Si", 0.9996, 0.005, 0.6087], ["Si", 0.1664, 0.3351, 0.6089], ["Si", 0.3304, 0.6669, 0.607], ["Si", 0.3373, 0.168, 0.6084], ["Si", 0.4939, 0.4996, 0.6121], ["Si", 0.667, 0.8331, 0.6099], ["Si", 0.4984, 0.9953, 0.6081], ["Si", 0.6662, 0.338, 0.6075], ["Si", 0.8313, 0.6686, 0.6108], ["Si", 0.8278, 0.1682, 0.6082], ["C", 0.1639, 0.6688, 0.5945], ["C", 0.3332, 0.9999, 0.5946], ["C", 0.1681, 0.1683, 0.5952], ["C", 0.3314, 0.4999, 0.5952], ["C", 0.5007, 0.8312, 0.5944], ["C", 0.4988, 0.3374, 0.595], ["C", 0.6636, 0.6648, 0.5965], ["C", 0.8318, 0.0016, 0.5951], ["C", 0.6629, 0.1673, 0.5946], ["C", 0.8344, 0.5046, 0.5952], ["C", 0.9981, 0.8365, 0.5962], ["C", 0.9985, 0.3361, 0.5956], ["Si", 0.1658, 0.6669, 0.5528], ["Si", 0.3332, 0.9997, 0.5528], ["Si", 0.1669, 0.1668, 0.5529], ["Si", 0.3334, 0.4997, 0.553], ["Si", 0.5005, 0.8329, 0.5527], ["Si", 0.4997, 0.3347, 0.5531], ["Si", 0.6657, 0.6657, 0.5538], ["Si", 0.8329, 1.0, 0.553], ["Si", 0.6659, 0.1666, 0.5527], ["Si", 0.8339, 0.5013, 0.5531], ["Si", 0.9994, 0.8338, 0.5534], ["Si", 0.9998, 0.3343, 0.5532], ["C", 0.1667, 0.5, 0.539], ["C", 0.3333, 0.8333, 0.539], ["C", 0.1667, 1.0, 0.539], ["C", 0.3333, 0.3333, 0.539], ["C", 0.5, 0.6667, 0.539], ["C", 0.5, 0.1667, 0.539], ["C", 0.6667, 0.5, 0.539], ["C", 0.8333, 0.8333, 0.539], ["C", 0.6667, 1.0, 0.539], ["C", 0.8333, 0.3333, 0.539], ["C", 0.0, 0.6667, 0.539], ["C", 0.0, 0.1667, 0.539], ["Si", 0.1667, 0.5, 0.4969], ["Si", 0.3333, 0.8333, 0.4969], ["Si", 0.1667, 1.0, 0.4969], ["Si", 0.3333, 0.3333, 0.4969], ["Si", 0.5, 0.6667, 0.4969], ["Si", 0.5, 0.1667, 0.4969], ["Si", 0.6667, 0.5, 0.4969], ["Si", 0.8333, 0.8333, 0.4969], ["Si", 0.6667, 1.0, 0.4969], ["Si", 0.8333, 0.3333, 0.4969], ["Si", 0.0, 0.6667, 0.4969], ["Si", 0.0, 0.1667, 0.4969], ["C", 0.1667, 0.6667, 0.4829], ["C", 0.3333, 0.0, 0.4829], ["C", 0.1667, 0.1667, 0.4829], ["C", 0.3333, 0.5, 0.4829], ["C", 0.5, 0.8333, 0.4829], ["C", 0.5, 0.3333, 0.4829], ["C", 0.6667, 0.6667, 0.4829], ["C", 0.8333, 0.0, 0.4829], ["C", 0.6667, 0.1667, 0.4829], ["C", 0.8333, 0.5, 0.4829], ["C", 0.0, 0.8333, 0.4829], ["C", 0.0, 0.3333, 0.4829], ["Si", 0.1667, 0.6667, 0.441], ["Si", 0.3333, 0.0, 0.441], ["Si", 0.1667, 0.1667, 0.441], ["Si", 0.3333, 0.5, 0.441], ["Si", 0.5, 0.8333, 0.441], ["Si", 0.5, 0.3333, 0.441], ["Si", 0.6667, 0.6667, 0.441], ["Si", 0.8333, 0.0, 0.441], ["Si", 0.6667, 0.1667, 0.441], ["Si", 0.8333, 0.5, 0.441], ["Si", 0.0, 0.8333, 0.441], ["Si", 0.0, 0.3333, 0.441], ["C", 1.0, 0.5, 0.4271], ["C", 0.1667, 0.8333, 0.4271], ["C", 0.0, 0.0, 0.4271], ["C", 0.1667, 0.3333, 0.4271], ["C", 0.3333, 0.6667, 0.4271], ["C", 0.3333, 0.1667, 0.4271], ["C", 0.5, 0.5, 0.4271], ["C", 0.6667, 0.8333, 0.4271], ["C", 0.5, 1.0, 0.4271], ["C", 0.6667, 0.3333, 0.4271], ["C", 0.8333, 0.6667, 0.4271], ["C", 0.8333, 0.1667, 0.4271], ["Si", 1.0, 0.5, 0.3851], ["Si", 0.1667, 0.8333, 0.3851], ["Si", 0.0, 0.0, 0.3851], ["Si", 0.1667, 0.3333, 0.3851], ["Si", 0.3333, 0.6667, 0.3851], ["Si", 0.3333, 0.1667, 0.3851], ["Si", 0.5, 0.5, 0.3851], ["Si", 0.6667, 0.8333, 0.3851], ["Si", 0.5, 1.0, 0.3851], ["Si", 0.6667, 0.3333, 0.3851], ["Si", 0.8333, 0.6667, 0.3851], ["Si", 0.8333, 0.1667, 0.3851], ["C", 0.1667, 0.6667, 0.371], ["C", 0.3333, 0.0, 0.371], ["C", 0.1667, 0.1667, 0.371], ["C", 0.3333, 0.5, 0.371], ["C", 0.5, 0.8333, 0.371], ["C", 0.5, 0.3333, 0.371], ["C", 0.6667, 0.6667, 0.371], ["C", 0.8333, 0.0, 0.371], ["C", 0.6667, 0.1667, 0.371], ["C", 0.8333, 0.5, 0.371], ["C", 0.0, 0.8333, 0.371], ["C", 0.0, 0.3333, 0.371], ["H", 0.1667, 0.6667, 0.3473], ["H", 0.3333, 0.0, 0.3473], ["H", 0.1667, 0.1667, 0.3473], ["H", 0.3333, 0.5, 0.3473], ["H", 0.5, 0.8333, 0.3473], ["H", 0.5, 0.3333, 0.3473], ["H", 0.6667, 0.6667, 0.3473], ["H", 0.8333, 0.0, 0.3473], ["H", 0.6667, 0.1667, 0.3473], ["H", 0.8333, 0.5, 0.3473], ["H", 0.0, 0.8333, 0.3473], ["H", 0.0, 0.3333, 0.3473], ["Si", 0.0022, 0.5039, 0.0002], ["Si", 0.1671, 0.8341, 0.0002], ["Si", 0.0056, 0.0041, 0.9986], ["Si", 0.1682, 0.3373, 0.9998], ["Si", 0.3326, 0.6675, 0.0013], ["Si", 0.3381, 0.1792, 0.0002], ["Si", 0.4969, 0.501, 0.0007], ["Si", 0.6661, 0.8324, 0.9988], ["Si", 0.4991, 0.0005, 0.9985], ["Si", 0.6674, 0.3416, 0.9995], ["Si", 0.8446, 0.6734, 0.0004], ["Si", 0.833, 0.1673, 0.9976], ["C", 0.1675, 0.6687, 0.0146], ["C", 0.3344, 0.0052, 0.0124], ["C", 0.1678, 0.1714, 0.0138], ["C", 0.3324, 0.5019, 0.0147], ["C", 0.5009, 0.835, 0.0138], ["C", 0.5029, 0.3393, 0.015], ["C", 0.67, 0.6676, 0.0125], ["C", 0.8345, 0.0009, 0.0119], ["C", 0.6667, 0.1698, 0.0119], ["C", 0.8368, 0.5033, 0.0142], ["C", 0.005, 0.8397, 0.0146], ["C", 0.9995, 0.3344, 0.0128], ["Si", 0.1666, 0.6669, 0.0563], ["Si", 0.3336, 0.0011, 0.0553], ["Si", 0.1666, 0.1674, 0.0558], ["Si", 0.3329, 0.4999, 0.0564], ["Si", 0.5004, 0.8339, 0.0558], ["Si", 0.5006, 0.3343, 0.0563], ["Si", 0.6673, 0.6669, 0.0554], ["Si", 0.8335, 0.0002, 0.055], ["Si", 0.6667, 0.1671, 0.055], ["Si", 0.8339, 0.5004, 0.056], ["Si", 0.0008, 0.8347, 0.0561], ["Si", 0.9996, 0.3332, 0.0555], ["C", 0.1667, 0.5, 0.0698], ["C", 0.3333, 0.8333, 0.0698], ["C", 0.1667, 1.0, 0.0698], ["C", 0.3333, 0.3333, 0.0698], ["C", 0.5, 0.6667, 0.0698], ["C", 0.5, 0.1667, 0.0698], ["C", 0.6667, 0.5, 0.0698], ["C", 0.8333, 0.8333, 0.0698], ["C", 0.6667, 1.0, 0.0698], ["C", 0.8333, 0.3333, 0.0698], ["C", 0.0, 0.6667, 0.0698], ["C", 0.0, 0.1667, 0.0698], ["Si", 0.1667, 0.5, 0.1119], ["Si", 0.3333, 0.8333, 0.1119], ["Si", 0.1667, 1.0, 0.1119], ["Si", 0.3333, 0.3333, 0.1119], ["Si", 0.5, 0.6667, 0.1119], ["Si", 0.5, 0.1667, 0.1119], ["Si", 0.6667, 0.5, 0.1119], ["Si", 0.8333, 0.8333, 0.1119], ["Si", 0.6667, 1.0, 0.1119], ["Si", 0.8333, 0.3333, 0.1119], ["Si", 0.0, 0.6667, 0.1119], ["Si", 0.0, 0.1667, 0.1119], ["C", 0.1667, 0.6667, 0.1259], ["C", 0.3333, 0.0, 0.1259], ["C", 0.1667, 0.1667, 0.1259], ["C", 0.3333, 0.5, 0.1259], ["C", 0.5, 0.8333, 0.1259], ["C", 0.5, 0.3333, 0.1259], ["C", 0.6667, 0.6667, 0.1259], ["C", 0.8333, 0.0, 0.1259], ["C", 0.6667, 0.1667, 0.1259], ["C", 0.8333, 0.5, 0.1259], ["C", 0.0, 0.8333, 0.1259], ["C", 0.0, 0.3333, 0.1259], ["Si", 0.1667, 0.6667, 0.1678], ["Si", 0.3333, 0.0, 0.1678], ["Si", 0.1667, 0.1667, 0.1678], ["Si", 0.3333, 0.5, 0.1678], ["Si", 0.5, 0.8333, 0.1678], ["Si", 0.5, 0.3333, 0.1678], ["Si", 0.6667, 0.6667, 0.1678], ["Si", 0.8333, 0.0, 0.1678], ["Si", 0.6667, 0.1667, 0.1678], ["Si", 0.8333, 0.5, 0.1678], ["Si", 0.0, 0.8333, 0.1678], ["Si", 0.0, 0.3333, 0.1678], ["C", 1.0, 0.5, 0.1817], ["C", 0.1667, 0.8333, 0.1817], ["C", 0.0, 0.0, 0.1817], ["C", 0.1667, 0.3333, 0.1817], ["C", 0.3333, 0.6667, 0.1817], ["C", 0.3333, 0.1667, 0.1817], ["C", 0.5, 0.5, 0.1817], ["C", 0.6667, 0.8333, 0.1817], ["C", 0.5, 1.0, 0.1817], ["C", 0.6667, 0.3333, 0.1817], ["C", 0.8333, 0.6667, 0.1817], ["C", 0.8333, 0.1667, 0.1817], ["Si", 1.0, 0.5, 0.2237], ["Si", 0.1667, 0.8333, 0.2237], ["Si", 0.0, 0.0, 0.2237], ["Si", 0.1667, 0.3333, 0.2237], ["Si", 0.3333, 0.6667, 0.2237], ["Si", 0.3333, 0.1667, 0.2237], ["Si", 0.5, 0.5, 0.2237], ["Si", 0.6667, 0.8333, 0.2237], ["Si", 0.5, 1.0, 0.2237], ["Si", 0.6667, 0.3333, 0.2237], ["Si", 0.8333, 0.6667, 0.2237], ["Si", 0.8333, 0.1667, 0.2237], ["C", 0.1667, 0.6667, 0.2377], ["C", 0.3333, 0.0, 0.2377], ["C", 0.1667, 0.1667, 0.2377], ["C", 0.3333, 0.5, 0.2377], ["C", 0.5, 0.8333, 0.2377], ["C", 0.5, 0.3333, 0.2377], ["C", 0.6667, 0.6667, 0.2377], ["C", 0.8333, 0.0, 0.2377], ["C", 0.6667, 0.1667, 0.2377], ["C", 0.8333, 0.5, 0.2377], ["C", 0.0, 0.8333, 0.2377], ["C", 0.0, 0.3333, 0.2377], ["H", 0.1667, 0.6667, 0.2615], ["H", 0.3333, 0.0, 0.2615], ["H", 0.1667, 0.1667, 0.2615], ["H", 0.3333, 0.5, 0.2615], ["H", 0.5, 0.8333, 0.2615], ["H", 0.5, 0.3333, 0.2615], ["H", 0.6667, 0.6667, 0.2615], ["H", 0.8333, 0.0, 0.2615], ["H", 0.6667, 0.1667, 0.2615], ["H", 0.8333, 0.5, 0.2615], ["H", 0.0, 0.8333, 0.2615], ["H", 0.0, 0.3333, 0.2615], ["O", 0.2328, 0.7053, 0.6964], ["Dy", 0.0023, 0.1522, 0.9285], ["O", 0.2182, 0.2035, 0.9146], ["O", 0.5229, 0.9754, 0.7033], ["O", 0.9204, 0.0819, 0.8794], ["Dy", 0.6772, 0.5824, 0.9366], ["O", 0.7198, 0.2114, 0.8904], ["O", 0.3459, 0.2087, 0.9644], ["O", 0.673, 0.8335, 0.6464], ["Dy", 0.6702, 0.5589, 0.814], ["O", 0.9881, 0.5664, 0.8609], ["O", 0.6999, 0.8728, 0.7101], ["Dy", 0.5319, 0.16, 0.6721], ["O", 0.1562, 0.6034, 0.8026], ["Al", 0.4069, 0.9843, 0.7299], ["O", 0.4972, 0.8227, 0.9092], ["O", 0.2554, 0.8561, 0.7496], ["Al", 0.0223, 0.1727, 0.8465], ["Al", 0.1738, 0.5163, 0.9398], ["O", 0.0062, 0.8506, 0.7796], ["O", 0.3624, 0.0939, 0.708], ["O", 0.4394, 0.5993, 0.7073], ["Dy", 0.2523, 0.6228, 0.7397], ["O", 0.0175, 0.5432, 0.7449], ["Al", 0.4261, 0.4488, 0.6866], ["O", 0.868, 0.5141, 0.8076], ["O", 0.7353, 0.2845, 0.6981], ["Dy", 0.3085, 0.3546, 0.8027], ["O", 0.3168, 0.6678, 0.6434], ["Dy", 0.0187, 0.7551, 0.7382], ["O", 0.1583, 0.6482, 0.9166], ["O", 0.0689, 0.8316, 0.9089], ["Dy", 0.477, 0.2872, 0.7406], ["O", 0.4678, 0.5669, 0.8266], ["Dy", 0.4769, 0.6077, 0.8827], ["O", 0.4788, 0.4945, 0.9643], ["O", 0.1779, 0.3528, 0.9625], ["Dy", 0.3865, 0.2435, 0.8746], ["O", 0.3907, 0.144, 0.8293], ["O", 0.5017, 0.9356, 0.8537], ["O", 0.1664, 0.8318, 0.6458], ["Dy", 0.7849, 0.3512, 0.8498], ["O", 0.8311, 0.1701, 0.6448], ["Al", 0.0235, 0.6817, 0.9373], ["O", 0.4584, 0.7428, 0.7652], ["Dy", 0.9692, 0.3956, 0.7822], ["O", 0.1521, 0.8247, 0.836], ["Dy", 0.6168, 0.6948, 0.744], ["Dy", 0.8953, 0.7205, 0.8777], ["Al", 0.4883, 0.8203, 0.9478], ["O", 0.8673, 0.1724, 0.7579], ["O", 0.0238, 0.0138, 0.9623], ["O", 0.2997, 0.4957, 0.9152], ["Dy", 0.3822, 0.7197, 0.8151], ["O", 0.977, 0.1597, 0.6971], ["O", 0.0132, 0.0709, 0.8151], ["Al", 0.1706, 0.679, 0.6604], ["O", 0.6704, 0.3644, 0.9636], ["O", 0.1584, 0.8208, 0.9639], ["Dy", 0.7866, 0.4921, 0.6809], ["O", 0.9995, 0.0251, 0.6465], ["O", 0.0147, 0.5156, 0.963], ["O", 0.4734, 0.4967, 0.6483], ["O", 0.8719, 0.6831, 0.9644], ["O", 0.4877, 0.9757, 0.9622], ["Dy", 0.2374, 0.9746, 0.7951], ["Dy", 0.0943, 0.1851, 0.742], ["O", 0.5571, 0.4018, 0.6977], ["Dy", 0.4933, 0.7941, 0.6772], ["O", 0.0179, 0.3598, 0.9175], ["O", 0.1553, 0.3202, 0.6455], ["O", 0.9778, 0.3114, 0.8379], ["O", 0.8383, 0.1716, 0.9609], ["O", 0.4896, 0.422, 0.9085], ["Al", 0.9889, 0.1902, 0.6594], ["O", 0.2774, 0.2991, 0.7073], ["Al", 0.3412, 0.3659, 0.937], ["O", 0.7401, 0.856, 0.7831], ["Al", 0.5014, 0.0648, 0.8292], ["O", 0.548, 0.1202, 0.7524], ["O", 0.5004, 0.9812, 0.644], ["Dy", 0.2747, 0.8244, 0.882], ["O", 0.8081, 0.6653, 0.7137], ["Dy", 0.1202, 0.4602, 0.8756], ["O", 0.4277, 0.9385, 0.8001], ["O", 0.8532, 0.5536, 0.9154], ["Al", 0.898, 0.8919, 0.8033], ["Dy", 0.6777, 0.996, 0.8841], ["O", 0.6698, 0.3464, 0.6434], ["O", 0.8318, 0.673, 0.6474], ["Dy", 0.1962, 0.0984, 0.6808], ["Dy", 0.6507, 0.0142, 0.7806], ["O", 0.8373, 0.763, 0.8325], ["O", 0.6426, 0.816, 0.9622], ["O", 0.6221, 0.4196, 0.8515], ["O", 0.0423, 0.9474, 0.7118], ["Dy", 0.2354, 0.0205, 0.9355], ["O", 0.3297, 0.6651, 0.9641], ["O", 0.3504, 0.1646, 0.6446], ["O", 0.2727, 0.1798, 0.7694], ["O", 0.2172, 0.295, 0.851], ["Dy", 0.8436, 0.8407, 0.6813], ["Dy", 0.7631, 0.1171, 0.7139], ["O", 0.1761, 0.3896, 0.7684], ["O", 0.3622, 0.0502, 0.8955], ["O", 0.007, 0.5256, 0.6472], ["O", 0.3093, 0.6506, 0.8612], ["Dy", 0.8072, 0.3342, 0.9319], ["Al", 0.0411, 0.6432, 0.8244], ["O", 0.7047, 0.7211, 0.8965], ["O", 0.539, 0.4742, 0.7715], ["O", 0.6837, 0.1683, 0.8173]]}, "structure_after_r2scan": {"lattice_angstrom": [[9.228, 5.328, 0.0], [-9.228, 5.328, 0.0], [0.0, 0.0, 45.014]], "sites_fractional": [["Si", 0.9949, 0.5004, 0.6094], ["Si", 0.1652, 0.8358, 0.6086], ["Si", 0.999, 0.0023, 0.6089], ["Si", 0.1623, 0.3321, 0.6096], ["Si", 0.3263, 0.664, 0.6081], ["Si", 0.3394, 0.1674, 0.6083], ["Si", 0.4921, 0.4973, 0.6121], ["Si", 0.6682, 0.8315, 0.6098], ["Si", 0.4969, 0.9901, 0.6075], ["Si", 0.6649, 0.3359, 0.6081], ["Si", 0.8295, 0.6656, 0.6115], ["Si", 0.8285, 0.1667, 0.6088], ["C", 0.1621, 0.6671, 0.5947], ["C", 0.3327, 0.9979, 0.5944], ["C", 0.1682, 0.1668, 0.5958], ["C", 0.3287, 0.4981, 0.5959], ["C", 0.4988, 0.8261, 0.5945], ["C", 0.4991, 0.3368, 0.595], ["C", 0.6628, 0.6626, 0.5967], ["C", 0.832, 0.0004, 0.5953], ["C", 0.6622, 0.1651, 0.5952], ["C", 0.8317, 0.5018, 0.5953], ["C", 0.9965, 0.8337, 0.5963], ["C", 0.9966, 0.3341, 0.5953], ["Si", 0.1656, 0.6666, 0.5528], ["Si", 0.3331, 0.9995, 0.5527], ["Si", 0.1671, 0.1667, 0.5532], ["Si", 0.3328, 0.4995, 0.5534], ["Si", 0.5, 0.8314, 0.5527], ["Si", 0.4999, 0.3347, 0.5531], ["Si", 0.6655, 0.6651, 0.5539], ["Si", 0.833, 0.9998, 0.5531], ["Si", 0.666, 0.1664, 0.553], ["Si", 0.8331, 0.5007, 0.5532], ["Si", 0.9989, 0.8332, 0.5534], ["Si", 0.9994, 0.3338, 0.5532], ["C", 0.1667, 0.5, 0.539], ["C", 0.3333, 0.8333, 0.539], ["C", 0.1667, 1.0, 0.539], ["C", 0.3333, 0.3333, 0.539], ["C", 0.5, 0.6667, 0.539], ["C", 0.5, 0.1667, 0.539], ["C", 0.6667, 0.5, 0.539], ["C", 0.8333, 0.8333, 0.539], ["C", 0.6667, 1.0, 0.539], ["C", 0.8333, 0.3333, 0.539], ["C", 0.0, 0.6667, 0.539], ["C", 0.0, 0.1667, 0.539], ["Si", 0.1667, 0.5, 0.4969], ["Si", 0.3333, 0.8333, 0.4969], ["Si", 0.1667, 1.0, 0.4969], ["Si", 0.3333, 0.3333, 0.4969], ["Si", 0.5, 0.6667, 0.4969], ["Si", 0.5, 0.1667, 0.4969], ["Si", 0.6667, 0.5, 0.4969], ["Si", 0.8333, 0.8333, 0.4969], ["Si", 0.6667, 1.0, 0.4969], ["Si", 0.8333, 0.3333, 0.4969], ["Si", 0.0, 0.6667, 0.4969], ["Si", 0.0, 0.1667, 0.4969], ["C", 0.1667, 0.6667, 0.4829], ["C", 0.3333, 0.0, 0.4829], ["C", 0.1667, 0.1667, 0.4829], ["C", 0.3333, 0.5, 0.4829], ["C", 0.5, 0.8333, 0.4829], ["C", 0.5, 0.3333, 0.4829], ["C", 0.6667, 0.6667, 0.4829], ["C", 0.8333, 0.0, 0.4829], ["C", 0.6667, 0.1667, 0.4829], ["C", 0.8333, 0.5, 0.4829], ["C", 0.0, 0.8333, 0.4829], ["C", 0.0, 0.3333, 0.4829], ["Si", 0.1667, 0.6667, 0.441], ["Si", 0.3333, 0.0, 0.441], ["Si", 0.1667, 0.1667, 0.441], ["Si", 0.3333, 0.5, 0.441], ["Si", 0.5, 0.8333, 0.441], ["Si", 0.5, 0.3333, 0.441], ["Si", 0.6667, 0.6667, 0.441], ["Si", 0.8333, 0.0, 0.441], ["Si", 0.6667, 0.1667, 0.441], ["Si", 0.8333, 0.5, 0.441], ["Si", 0.0, 0.8333, 0.441], ["Si", 0.0, 0.3333, 0.441], ["C", 1.0, 0.5, 0.4271], ["C", 0.1667, 0.8333, 0.4271], ["C", 0.0, 0.0, 0.4271], ["C", 0.1667, 0.3333, 0.4271], ["C", 0.3333, 0.6667, 0.4271], ["C", 0.3333, 0.1667, 0.4271], ["C", 0.5, 0.5, 0.4271], ["C", 0.6667, 0.8333, 0.4271], ["C", 0.5, 1.0, 0.4271], ["C", 0.6667, 0.3333, 0.4271], ["C", 0.8333, 0.6667, 0.4271], ["C", 0.8333, 0.1667, 0.4271], ["Si", 1.0, 0.5, 0.3851], ["Si", 0.1667, 0.8333, 0.3851], ["Si", 0.0, 0.0, 0.3851], ["Si", 0.1667, 0.3333, 0.3851], ["Si", 0.3333, 0.6667, 0.3851], ["Si", 0.3333, 0.1667, 0.3851], ["Si", 0.5, 0.5, 0.3851], ["Si", 0.6667, 0.8333, 0.3851], ["Si", 0.5, 1.0, 0.3851], ["Si", 0.6667, 0.3333, 0.3851], ["Si", 0.8333, 0.6667, 0.3851], ["Si", 0.8333, 0.1667, 0.3851], ["C", 0.1667, 0.6667, 0.371], ["C", 0.3333, 0.0, 0.371], ["C", 0.1667, 0.1667, 0.371], ["C", 0.3333, 0.5, 0.371], ["C", 0.5, 0.8333, 0.371], ["C", 0.5, 0.3333, 0.371], ["C", 0.6667, 0.6667, 0.371], ["C", 0.8333, 0.0, 0.371], ["C", 0.6667, 0.1667, 0.371], ["C", 0.8333, 0.5, 0.371], ["C", 0.0, 0.8333, 0.371], ["C", 0.0, 0.3333, 0.371], ["H", 0.1667, 0.6667, 0.3473], ["H", 0.3333, 0.0, 0.3473], ["H", 0.1667, 0.1667, 0.3473], ["H", 0.3333, 0.5, 0.3473], ["H", 0.5, 0.8333, 0.3473], ["H", 0.5, 0.3333, 0.3473], ["H", 0.6667, 0.6667, 0.3473], ["H", 0.8333, 0.0, 0.3473], ["H", 0.6667, 0.1667, 0.3473], ["H", 0.8333, 0.5, 0.3473], ["H", 0.0, 0.8333, 0.3473], ["H", 0.0, 0.3333, 0.3473], ["Si", 0.003, 0.5012, 0.0003], ["Si", 0.1674, 0.831, 0.0002], ["Si", 0.0064, 0.0007, 0.9986], ["Si", 0.169, 0.3339, 0.9999], ["Si", 0.3327, 0.6642, 0.0015], ["Si", 0.3381, 0.1756, 0.9998], ["Si", 0.4977, 0.498, 0.0001], ["Si", 0.6671, 0.8309, 0.9987], ["Si", 0.4988, 0.9979, 0.9985], ["Si", 0.668, 0.3387, 0.9992], ["Si", 0.8448, 0.6705, 0.0], ["Si", 0.8343, 0.1642, 0.9979], ["C", 0.1681, 0.6662, 0.0146], ["C", 0.3345, 0.0027, 0.0123], ["C", 0.1687, 0.1688, 0.0138], ["C", 0.3336, 0.4994, 0.0145], ["C", 0.501, 0.8327, 0.0137], ["C", 0.5031, 0.3364, 0.0146], ["C", 0.6702, 0.6656, 0.0122], ["C", 0.8353, 0.9983, 0.0122], ["C", 0.6671, 0.1672, 0.0117], ["C", 0.8371, 0.5008, 0.0141], ["C", 0.0049, 0.8363, 0.0145], ["C", 0.0006, 0.3323, 0.0129], ["Si", 0.1666, 0.6665, 0.0562], ["Si", 0.3334, 0.0007, 0.0552], ["Si", 0.1668, 0.1669, 0.0556], ["Si", 0.3332, 0.4995, 0.0562], ["Si", 0.5003, 0.8334, 0.0557], ["Si", 0.5006, 0.3338, 0.056], ["Si", 0.6674, 0.6663, 0.0552], ["Si", 0.8336, 0.9995, 0.055], ["Si", 0.6666, 0.1666, 0.0548], ["Si", 0.834, 0.4999, 0.0558], ["Si", 0.0008, 0.8341, 0.0559], ["Si", 0.9998, 0.3328, 0.0554], ["C", 0.1667, 0.5, 0.0698], ["C", 0.3333, 0.8333, 0.0698], ["C", 0.1667, 1.0, 0.0698], ["C", 0.3333, 0.3333, 0.0698], ["C", 0.5, 0.6667, 0.0698], ["C", 0.5, 0.1667, 0.0698], ["C", 0.6667, 0.5, 0.0698], ["C", 0.8333, 0.8333, 0.0698], ["C", 0.6667, 1.0, 0.0698], ["C", 0.8333, 0.3333, 0.0698], ["C", 0.0, 0.6667, 0.0698], ["C", 0.0, 0.1667, 0.0698], ["Si", 0.1667, 0.5, 0.1119], ["Si", 0.3333, 0.8333, 0.1119], ["Si", 0.1667, 1.0, 0.1119], ["Si", 0.3333, 0.3333, 0.1119], ["Si", 0.5, 0.6667, 0.1119], ["Si", 0.5, 0.1667, 0.1119], ["Si", 0.6667, 0.5, 0.1119], ["Si", 0.8333, 0.8333, 0.1119], ["Si", 0.6667, 1.0, 0.1119], ["Si", 0.8333, 0.3333, 0.1119], ["Si", 0.0, 0.6667, 0.1119], ["Si", 0.0, 0.1667, 0.1119], ["C", 0.1667, 0.6667, 0.1259], ["C", 0.3333, 0.0, 0.1259], ["C", 0.1667, 0.1667, 0.1259], ["C", 0.3333, 0.5, 0.1259], ["C", 0.5, 0.8333, 0.1259], ["C", 0.5, 0.3333, 0.1259], ["C", 0.6667, 0.6667, 0.1259], ["C", 0.8333, 0.0, 0.1259], ["C", 0.6667, 0.1667, 0.1259], ["C", 0.8333, 0.5, 0.1259], ["C", 0.0, 0.8333, 0.1259], ["C", 0.0, 0.3333, 0.1259], ["Si", 0.1667, 0.6667, 0.1678], ["Si", 0.3333, 0.0, 0.1678], ["Si", 0.1667, 0.1667, 0.1678], ["Si", 0.3333, 0.5, 0.1678], ["Si", 0.5, 0.8333, 0.1678], ["Si", 0.5, 0.3333, 0.1678], ["Si", 0.6667, 0.6667, 0.1678], ["Si", 0.8333, 0.0, 0.1678], ["Si", 0.6667, 0.1667, 0.1678], ["Si", 0.8333, 0.5, 0.1678], ["Si", 0.0, 0.8333, 0.1678], ["Si", 0.0, 0.3333, 0.1678], ["C", 1.0, 0.5, 0.1817], ["C", 0.1667, 0.8333, 0.1817], ["C", 0.0, 0.0, 0.1817], ["C", 0.1667, 0.3333, 0.1817], ["C", 0.3333, 0.6667, 0.1817], ["C", 0.3333, 0.1667, 0.1817], ["C", 0.5, 0.5, 0.1817], ["C", 0.6667, 0.8333, 0.1817], ["C", 0.5, 1.0, 0.1817], ["C", 0.6667, 0.3333, 0.1817], ["C", 0.8333, 0.6667, 0.1817], ["C", 0.8333, 0.1667, 0.1817], ["Si", 1.0, 0.5, 0.2237], ["Si", 0.1667, 0.8333, 0.2237], ["Si", 0.0, 0.0, 0.2237], ["Si", 0.1667, 0.3333, 0.2237], ["Si", 0.3333, 0.6667, 0.2237], ["Si", 0.3333, 0.1667, 0.2237], ["Si", 0.5, 0.5, 0.2237], ["Si", 0.6667, 0.8333, 0.2237], ["Si", 0.5, 1.0, 0.2237], ["Si", 0.6667, 0.3333, 0.2237], ["Si", 0.8333, 0.6667, 0.2237], ["Si", 0.8333, 0.1667, 0.2237], ["C", 0.1667, 0.6667, 0.2377], ["C", 0.3333, 0.0, 0.2377], ["C", 0.1667, 0.1667, 0.2377], ["C", 0.3333, 0.5, 0.2377], ["C", 0.5, 0.8333, 0.2377], ["C", 0.5, 0.3333, 0.2377], ["C", 0.6667, 0.6667, 0.2377], ["C", 0.8333, 0.0, 0.2377], ["C", 0.6667, 0.1667, 0.2377], ["C", 0.8333, 0.5, 0.2377], ["C", 0.0, 0.8333, 0.2377], ["C", 0.0, 0.3333, 0.2377], ["H", 0.1667, 0.6667, 0.2615], ["H", 0.3333, 0.0, 0.2615], ["H", 0.1667, 0.1667, 0.2615], ["H", 0.3333, 0.5, 0.2615], ["H", 0.5, 0.8333, 0.2615], ["H", 0.5, 0.3333, 0.2615], ["H", 0.6667, 0.6667, 0.2615], ["H", 0.8333, 0.0, 0.2615], ["H", 0.6667, 0.1667, 0.2615], ["H", 0.8333, 0.5, 0.2615], ["H", 0.0, 0.8333, 0.2615], ["H", 0.0, 0.3333, 0.2615], ["O", 0.162, 0.6862, 0.6989], ["Dy", 0.0112, 0.1453, 0.9286], ["O", 0.2232, 0.1921, 0.9134], ["O", 0.5206, 0.9478, 0.7009], ["O", 0.9379, 0.0682, 0.8799], ["Dy", 0.6795, 0.567, 0.9362], ["O", 0.7336, 0.1893, 0.8909], ["O", 0.3465, 0.2017, 0.9637], ["O", 0.6792, 0.8312, 0.6464], ["Dy", 0.68, 0.5357, 0.8135], ["O", 0.99, 0.5508, 0.8598], ["O", 0.6797, 0.8296, 0.7122], ["Dy", 0.5391, 0.1425, 0.6702], ["O", 0.144, 0.5691, 0.8008], ["Al", 0.413, 0.9584, 0.7288], ["O", 0.4932, 0.8117, 0.9098], ["O", 0.277, 0.8226, 0.7502], ["Al", 0.026, 0.1437, 0.8447], ["Al", 0.1791, 0.5062, 0.9401], ["O", 0.0558, 0.862, 0.7774], ["O", 0.3703, 0.0719, 0.7068], ["O", 0.3971, 0.5681, 0.7052], ["Dy", 0.2367, 0.5759, 0.7407], ["O", 0.0041, 0.5068, 0.7462], ["Al", 0.4003, 0.4211, 0.6854], ["O", 0.8601, 0.4725, 0.8072], ["O", 0.7103, 0.2703, 0.7028], ["Dy", 0.3281, 0.3592, 0.795], ["O", 0.3049, 0.664, 0.6449], ["Dy", 0.0357, 0.7307, 0.7363], ["O", 0.1649, 0.6388, 0.9161], ["O", 0.0738, 0.8204, 0.909], ["Dy", 0.5019, 0.2627, 0.7399], ["O", 0.4777, 0.5417, 0.8293], ["Dy", 0.4803, 0.5875, 0.8817], ["O", 0.4822, 0.4884, 0.9635], ["O", 0.1798, 0.3464, 0.9626], ["Dy", 0.3987, 0.2229, 0.8697], ["O", 0.4329, 0.1067, 0.8282], ["O", 0.5323, 0.9039, 0.8533], ["O", 0.1663, 0.8353, 0.6458], ["Dy", 0.7904, 0.3271, 0.85], ["O", 0.8335, 0.1676, 0.6453], ["Al", 0.0306, 0.6724, 0.9379], ["O", 0.4196, 0.6135, 0.7697], ["Dy", 0.964, 0.3614, 0.7844], ["O", 0.205, 0.8014, 0.8308], ["Dy", 0.6002, 0.6286, 0.7407], ["Dy", 0.9026, 0.6997, 0.8794], ["Al", 0.487, 0.8156, 0.9483], ["O", 0.8709, 0.1232, 0.7592], ["O", 0.0261, 0.0071, 0.9625], ["O", 0.3024, 0.4814, 0.915], ["Dy", 0.3701, 0.685, 0.8148], ["O", 0.9422, 0.1218, 0.6979], ["O", 0.9263, 0.0028, 0.817], ["Al", 0.1553, 0.6735, 0.661], ["O", 0.6722, 0.3601, 0.9632], ["O", 0.1614, 0.8155, 0.9639], ["Dy", 0.787, 0.4841, 0.6818], ["O", 0.0017, 0.0179, 0.6469], ["O", 0.0175, 0.5112, 0.963], ["O", 0.4707, 0.4921, 0.6486], ["O", 0.8721, 0.6768, 0.9641], ["O", 0.4851, 0.9719, 0.962], ["Dy", 0.2871, 0.9604, 0.7924], ["Dy", 0.0962, 0.1458, 0.7381], ["O", 0.5531, 0.4269, 0.7038], ["Dy", 0.497, 0.7688, 0.6756], ["O", 0.0205, 0.352, 0.9187], ["O", 0.1444, 0.3177, 0.6459], ["O", 0.004, 0.2984, 0.8384], ["O", 0.8404, 0.1649, 0.9613], ["O", 0.4932, 0.4053, 0.907], ["Al", 0.9871, 0.1768, 0.6615], ["O", 0.2522, 0.2533, 0.6992], ["Al", 0.3468, 0.353, 0.9359], ["O", 0.7486, 0.7646, 0.7835], ["Al", 0.5416, 0.0296, 0.8268], ["O", 0.5509, 0.0916, 0.7515], ["O", 0.4969, 0.965, 0.6431], ["Dy", 0.3016, 0.8135, 0.8817], ["O", 0.822, 0.6552, 0.7136], ["Dy", 0.1149, 0.45, 0.8769], ["O", 0.4873, 0.9058, 0.7969], ["O", 0.8589, 0.5405, 0.9155], ["Al", 0.9226, 0.8477, 0.8016], ["Dy", 0.6945, 0.9713, 0.8867], ["O", 0.668, 0.3413, 0.6444], ["O", 0.8303, 0.6681, 0.6483], ["Dy", 0.1973, 0.0421, 0.6771], ["Dy", 0.7276, 0.9705, 0.7911], ["O", 0.9096, 0.7207, 0.8286], ["O", 0.6438, 0.8168, 0.9623], ["O", 0.6291, 0.3946, 0.8517], ["O", 0.0454, 0.9324, 0.7123], ["Dy", 0.2455, 0.0124, 0.9341], ["O", 0.3304, 0.6588, 0.9643], ["O", 0.363, 0.1644, 0.6443], ["O", 0.2929, 0.1664, 0.7665], ["O", 0.2188, 0.2197, 0.8391], ["Dy", 0.8438, 0.8349, 0.6838], ["Dy", 0.7424, 0.0943, 0.7194], ["O", 0.1612, 0.3506, 0.7635], ["O", 0.3715, 0.0374, 0.8942], ["O", 0.998, 0.5211, 0.6464], ["O", 0.3123, 0.6249, 0.8614], ["Dy", 0.8062, 0.3174, 0.9323], ["Al", 0.0348, 0.6317, 0.8229], ["O", 0.711, 0.7128, 0.8946], ["O", 0.553, 0.4369, 0.7725], ["O", 0.7255, 0.1444, 0.818]]}, "definitions": "The barrier for holes is the channel's valence edge less the insulator's, and that for electrons is the insulator's conduction edge less the channel's. By our own rule, the glass's valence edge passes over one filled level for every 20 anions, which in oxides usually puts it 0.2 to 0.7 eV under the highest, and with nitrogen can put it further. Its conduction edge passes over up to as many empty levels that are spread over fewer than ten atoms.", "run_times": ["r²SCAN and HSE06 on the channel's crystal in our DFT code (8 atoms): 8 s on 16 vCPUs (Intel Xeon).", "melt, quench and vibrations of the glass with PET-MAD, 6 runs (100 atoms): 2,122 to 2,897 s each on 4 vCPUs (AMD EPYC).", "r²SCAN relaxation of the glass in our DFT code, 6 runs (100 atoms): 100 to 454 s each on 16 vCPUs (AMD EPYC, Intel Xeon).", "levels of the glass in our DFT code, once with HSE06 and twice with dielectric-dependent PBE0, 6 runs (100 atoms): 165 to 415 s each on 16 vCPUs (AMD EPYC, Intel Xeon).", "melt and quench of the insulator on the channel with PET-MAD, 10 runs (280 atoms): 1,299 to 1,603 s each on 16 vCPUs (AMD EPYC).", "r²SCAN relaxation of the stack in our DFT code, 10 runs (376 atoms): 201 to 516 s each on 16 vCPUs (AMD EPYC, Intel Xeon)."]}